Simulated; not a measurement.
{"formula": "YCuSe2", "space_group": "P3m1", "property": "effective masses", "method": {"name": "r²SCAN without spin–orbit coupling or phonons, as the bare bands' conductivity masses, averaged over each edge's carriers at 300 K", "program": "The DFT code and BoltzTraP2 26.3.1", "known_error": "In our tests against HSE06 with spin–orbit coupling, r²SCAN's mean masses were 8% off for the electrons of 12 semiconductors and 13% off for the holes of nine, which were mostly too light."}, "notes": ["A carrier's mass is the harmonic mean over directions.", "The distance to the next band is the least at one k-point, among the states within 0.1 eV of the edge.", "Spin–orbit coupling splits a degenerate valence top, and can make the holes' density-of-states mass lighter.", "The remaining notes are on the crystal's structure and ground state.", "r²SCAN puts Cu's and Ag's filled d levels too high, so such a compound's gap is typically 0.6 to 1.1 eV too narrow, and can close."], "caution": "The crystal's structure or ground state is in some doubt; see the notes after the results.", "structure": {"cell": {"a": 4.08, "c": 6.404}, "sites": [["Y", "1a", 0, 0, 0], ["Cu", "1b", "1/3", "2/3", 0.3844], ["Se", "1b", "1/3", "2/3", 0.7628], ["Se", "1c", "2/3", "1/3", 0.2737]], "relaxed_in": "r²SCAN", "starting_structure": "a calculated one from the Materials Project"}, "values": {"electron_mass_mₑ": 0.77, "electron_masses_by_direction_mₑ": {"in the ab plane": 0.57, "along c": 2.4}, "electron_density_of_states_mass_mₑ": 2.2, "effective_density_of_conduction_states_at_300_K_per_cm3": 8.2e+19, "conduction_bottom_at": "L", "distance_to_the_next_conduction_band_eV": 1.91, "hole_mass_mₑ": 0.58, "hole_masses_by_direction_mₑ": {"in the ab plane": 0.48, "along c": 1.0}, "hole_density_of_states_mass_mₑ": 1.0, "effective_density_of_valence_states_at_300_K_per_cm3": 2.6e+19, "valence_top_at": "Γ", "distance_to_the_next_valence_band_eV": 0.0}, "ground_state": {"method": "r²SCAN", "program": "dft", "energy_above_hull_meV_per_atom": 12, "magnetic_order": "none"}, "notes_on_the_results": {"notes": ["Two bands meet at the valence top, to within 5 meV.", "The remaining notes are on the crystal's structure and ground state.", "Another structure of this formula, one built by analogy with a form of CuScSe₂, in space group C2/m, lies 9 meV per atom below the crystal."]}, "run_times": {"this_property": ["r²SCAN single point with band energies, 5 runs (4 atoms, 144 k-points): from 9 s (bands at 80 k-points) to 19 s (bands at 320 k-points) on 4 vCPUs, summing to 69 s.", "BoltzTraP2, band interpolation and Boltzmann transport (4 atoms, 4 bands, 568 irreducible k-points): 11 s on 4 vCPUs (AMD EPYC).", "Together these used 5.3 vCPU-minutes."]}}